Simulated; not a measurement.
{"series": "Capture at the levels of v_Be in wurtzite BeO", "what_changes": "the charge", "about": "These values are gathered from the members' own records, and the series may have further members that aren't given here. A pair of members is compared in the methods that have both. The methods disagree on it if two put it in opposite orders, each by more than any stated margin, and it's otherwise too close to tell if one is within that margin. Signs are counted likewise. A percentage is null where the mean size is within the margin. Agreement between methods doesn't show that they're right.", "quantities": [{"quantity": "the level above the valence band, in eV", "methods_and_checks": ["DFT, in supercells of 120 to 224 sites, with the screened hybrid HSE06, r²SCAN with 1/ε∞ of exact exchange (DD-r²SCAN), the middle-range hybrid HISS and plain r²SCAN. Each has its own band edges and its own curves, along the line between the two charges' minima. A small v is a vacancy. HSE06's levels passed their lab check, missing 55 measured ones, mostly in Si, Ge and GaN, by 0.13 eV on average (10% of the gap), while HISS's and r²SCAN's failed it. HSE06's differences within a host missed by 0.14 eV, nearly their own mean size, its only three in oxides were about 0.4 eV too shallow, and no gate oxide or silicon nitride was checked."], "members": [{"member": "(+1/0)", "note": "Its own record has further notes.", "HSE06": 1.19, "DD-r²SCAN": 2.29, "HISS": 1.65, "r²SCAN": 0.47}, {"member": "(0/-1)", "note": "Its own record has further notes.", "HSE06": 1.77, "DD-r²SCAN": 2.96, "HISS": 2.32, "r²SCAN": 1.12}, {"member": "(-1/-2)", "note": "Its own record has further notes.", "HSE06": 2.38, "DD-r²SCAN": 3.58, "HISS": 2.93, "r²SCAN": 1.85}], "agreement": {"margin": 0.03, "all methods": {"on_each_member's_sign": {"agree": 3, "disagree": 0}, "on_each_pair's_order": {"agree": 3, "disagree": 0}}, "DD-r²SCAN against HSE06": {"on_each_member's_sign": {"agree": 3, "disagree": 0}, "on_each_pair's_order": {"agree": 3, "disagree": 0}, "mean_difference": 1.16, "mean_absolute_difference_as_percent_of_the_mean_size": 65.4, "mean_absolute_difference_in_changes_between_members_as_percent_of_their_mean_size": 8.4}, "HISS against HSE06": {"on_each_member's_sign": {"agree": 3, "disagree": 0}, "on_each_pair's_order": {"agree": 3, "disagree": 0}, "mean_difference": 0.52, "mean_absolute_difference_as_percent_of_the_mean_size": 29.2, "mean_absolute_difference_in_changes_between_members_as_percent_of_their_mean_size": 7.6}, "r²SCAN against HSE06": {"on_each_member's_sign": {"agree": 3, "disagree": 0}, "on_each_pair's_order": {"agree": 3, "disagree": 0}, "mean_difference": -0.633, "mean_absolute_difference_as_percent_of_the_mean_size": 35.6, "mean_absolute_difference_in_changes_between_members_as_percent_of_their_mean_size": 16.0}}}, {"quantity": "the mean of the two charges' relaxation energies, in eV", "methods_and_checks": ["DFT, in supercells of 120 to 224 sites, with the screened hybrid HSE06, r²SCAN with 1/ε∞ of exact exchange (DD-r²SCAN), the middle-range hybrid HISS and plain r²SCAN. Each has its own band edges and its own curves, along the line between the two charges' minima. A small v is a vacancy. These missed their lab check: 20 in HSE06, mostly in GaN, were too large by 0.17 eV on average (53% of their mean), as an offset and not a factor, though changes within a host were good to 28%."], "members": [{"member": "(+1/0)", "note": "Its own record has further notes.", "HSE06": 0.96, "DD-r²SCAN": 1.32, "HISS": 1.28, "r²SCAN": 0.63}, {"member": "(0/-1)", "note": "Its own record has further notes.", "HSE06": 0.94, "DD-r²SCAN": 1.43, "HISS": 1.38, "r²SCAN": 0.63}, {"member": "(-1/-2)", "note": "Its own record has further notes.", "HSE06": 1.12, "DD-r²SCAN": 1.47, "HISS": 1.45, "r²SCAN": 0.67}], "agreement": {"margin": 0.03, "all methods": {"on_each_member's_sign": {"agree": 3, "disagree": 0}, "on_each_pair's_order": {"disagree": 0}}, "DD-r²SCAN against HSE06": {"on_each_member's_sign": {"agree": 3, "disagree": 0}, "on_each_pair's_order": {"disagree": 0}, "mean_absolute_difference_as_percent_of_the_mean_size": 39.7, "mean_absolute_difference_in_changes_between_members_as_percent_of_their_mean_size": 77.8}, "HISS against HSE06": {"on_each_member's_sign": {"agree": 3, "disagree": 0}, "on_each_pair's_order": {"disagree": 0}, "mean_difference": 0.363, "mean_absolute_difference_as_percent_of_the_mean_size": 36.1, "mean_absolute_difference_in_changes_between_members_as_percent_of_their_mean_size": 66.7}, "r²SCAN against HSE06": {"on_each_member's_sign": {"agree": 3, "disagree": 0}, "on_each_pair's_order": {"disagree": 0}, "mean_difference": -0.363, "mean_absolute_difference_as_percent_of_the_mean_size": 36.1, "mean_absolute_difference_in_changes_between_members_as_percent_of_their_mean_size": 77.8}}}, {"quantity": "the classical barrier to capturing a hole, in eV, where the level is in the gap and the curves give one under 2.5", "methods_and_checks": ["DFT, in supercells of 120 to 224 sites, with the screened hybrid HSE06, r²SCAN with 1/ε∞ of exact exchange (DD-r²SCAN), the middle-range hybrid HISS and plain r²SCAN. Each has its own band edges and its own curves, along the line between the two charges' minima. A small v is a vacancy. These missed their lab check: half of 16 in HSE06 were 0.12 to 2.3 eV where the measured activation energy is under 0.09, so a high one doesn't show that the real capture is slow."], "members": [{"member": "(+1/0)", "note": "Its own record has further notes. HSE06's rests on an extended curve. In DD-r²SCAN and HISS the carrier moves to other atoms on the way to the valence band, and the curves follow it.", "HSE06": 0.02, "HISS": 0.07, "r²SCAN": 0.01}, {"member": "(0/-1)", "note": "Its own record has further notes. HSE06's, DD-r²SCAN's, HISS's and r²SCAN's rest on an extended curve."}, {"member": "(-1/-2)", "note": "Its own record has further notes. HSE06's is 0.4 to 0.6, by where the extension begins. DD-r²SCAN's, HISS's and r²SCAN's rest on an extended curve."}]}]}